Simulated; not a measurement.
{"formula": "MnRu2Rh9", "space_group": "P-1", "property": "orbital make-up of the electronic states", "method": {"name": "r²SCAN, with Löwdin's projections of the states", "program": "our DFT code", "known_error": "In our tests on 61 crystals, our DFT code and VASP agreed within 0.05 eV on a centre and 1 point on a share nine times in ten, but another choice of orbitals often changes a share by 10 to 60% of itself, and typically moves a centre by 0.1 eV, or by 0.3 for an early metal's d and 0.7 for a metal's p."}, "notes": ["Our DFT code projects the states on free atoms' orbitals, made orthogonal by Löwdin's method, and our own script averages over energy, so counts and shares are approximate.", "A shell's centre is the mean energy of the middle 80% of its filled states, over all its element's atoms, and its marks are the means around their 10% and 90% points. Its count includes its share of the bonds, so a formally empty shell has one too.", "Energies are from the Fermi level, and states are counted down to −12 eV. A shell may have gaps between its marks, so its centre is a mean and needn't be a level. Weight in a distant band can pull a mark far out, and the centre too.", "Densities of states are of both spins, and are converged to about 5%, except beside narrow peaks and in dips. Those at the Fermi level are averaged over about 0.1 eV, so beside a steep edge they take in its tail.", "The rest of the states lies in shells that aren't named, such as most elements' outer s, or in no orbital, as between the atoms. Most metals' empty p shells aren't projected on, so their neighbours' counts and shares take in part of that weight.", "The remaining notes are on the crystal's structure and ground state.", "r²SCAN can give a metal moments that are too large, or that the real one lacks, and can choose the wrong order."], "values": {"filled_shells": {"Mn 3d": {"electrons_per_atom": 5.5, "centre_eV": -2.91, "lower_mark_eV": -5.0, "upper_mark_eV": -0.9}, "Ru 4d": {"electrons_per_atom": 7.1, "centre_eV": -3.1, "lower_mark_eV": -5.6, "upper_mark_eV": -0.6}, "Rh 4d": {"electrons_per_atom": 8.2, "centre_eV": -3.1, "lower_mark_eV": -5.5, "upper_mark_eV": -0.7}}, "states_at_the_fermi_level_per_eV_per_atom": 1.11, "mean_states_per_eV_per_atom_in_ranges_from_the_fermi_level": {"−1.5 to 0 eV": 1.23, "−0.3 to 0 eV": 1.12, "0 to 0.3 eV": 1.09, "0 to 1.5 eV": 1.01}, "shares_at_the_fermi_level_percent": {"Rh 4d": 73, "Ru 4d": 17, "Mn 3d": 4, "the rest": 6}, "states_at_the_fermi_level_per_eV_per_atom_of_its_element": {"Mn 3d": 0.49, "Ru 4d": 1.16, "Rh 4d": 1.08}}, "structure": {"cell": {"a": 4.652, "b": 5.992, "c": 6.012, "alpha": 84.25, "beta": 82.43, "gamma": 82.6}, "sites": [["Mn", "1a", 0, 0, 0], ["Ru", "2i", 0.2513, 0.9166, 0.5774], ["Rh", "1h", 0.5, 0.5, 0.5], ["Rh", "2i", 0.003, 0.6718, 0.3321], ["Rh", "2i", 0.2489, 0.5859, 0.9147], ["Rh", "2i", 0.2512, 0.2464, 0.2528], ["Rh", "2i", 0.4964, 0.165, 0.8316]], "relaxed_in": "r²SCAN", "starting_structure": "a calculated one from the Alexandria database"}, "ground_state": {"method": "r²SCAN", "program": "our DFT code", "energy_above_hull_meV_per_atom": 45, "magnetic_order": "antiferromagnetic"}, "notes_on_the_results": {"notes": ["Within 1.5 eV of the Fermi level the density of states, per eV and atom and averaged over about 0.1 eV, is highest (1.40) at −1.20 eV. Within 1.5 eV of the Fermi level it is lowest (0.36) at +1.45 eV."]}, "run_times": {"this_property": ["Our DFT code, r²SCAN single point with density of states (24 atoms, 180 k-points, 1,210-point k-mesh for the density of states, spin-polarised): 9.7 min on 16 vCPUs (Intel Xeon)."]}}